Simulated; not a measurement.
{"formula": "CaAl2SiO6", "space_group": "Cc", "property": "point defect", "of": {"defect": "Si vacancy"}, "method": {"name": "r²SCAN supercell at one k-point, searched from several starting structures in PBEsol, corrected for its size, and set against HSE06's band edges", "program": "VASP 6.6.1, with our DFT code for the band edges and the permittivity, and pydefect 0.10.1 for the correction"}, "notes": ["Charges from +2 to −4 were calculated, in a supercell of 80 atoms whose images lie 9.6 Å apart. There, at one mean-value k-point, away from Γ, VASP relaxed 67 defect structures with PBEsol, and then, with r²SCAN, the best at each charge that the defect held. A relaxation stops, often at its first step in the second functional, once it is predicted to gain under 4 meV more in the first or 8 meV in the second, and that gain is counted. One that runs out of steps may have up to 50 meV left. The size correction (after Kumagai and Oba) uses a static permittivity of 8.5 to 9.5 by axis.", "At a charge of −2 or above, the vacancy's holes can bond the anions around it in many ways. So further starting structures brought those anions together, or moved one towards the empty site. The most promising new structures, if any, were also relaxed in r²SCAN, and count where it finds them clearly lower. A still lower one isn't ruled out.", "The remaining notes are on the crystal's structure and ground state.", "The gap in r²SCAN is typically 20 to 30% too narrow, by our tests."], "caution": "Some of these results are doubtful; see the notes after them.", "values": {"host_band_gap_eV": 6.64, "stable_charges": [2, 1, 0, -1, -2, -3, -4], "further_charges_may_be_stable": true, "transition_levels": [{"charges": "+2/+1", "above_valence_band_eV": 0.59, "below_conduction_band_eV": 6.05}, {"charges": "+1/0", "above_valence_band_eV": 1.78, "below_conduction_band_eV": 4.86}, {"charges": "0/-1", "above_valence_band_eV": 2.24, "below_conduction_band_eV": 4.4}, {"charges": "-1/-2", "above_valence_band_eV": 2.64, "below_conduction_band_eV": 4.0}, {"charges": "-2/-3", "above_valence_band_eV": 3.01, "below_conduction_band_eV": 3.63}, {"charges": "-3/-4", "above_valence_band_eV": 3.96, "below_conduction_band_eV": 2.69}], "formation_energy_with_fermi_level_at_valence_band_top_eV": {"+2": 2.71, "+1": 3.3, "0": 5.08, "-1": 7.32, "-2": 9.96, "-3": 12.97, "-4": 16.93}, "formation_energy_with_fermi_level_in_mid_gap_eV": 3.01, "growth_for_these_energies": {"favours_the_defect": "most", "chemical_potentials_from_elements_at_0_K_eV": {"Si": -7.62}, "in_equilibrium_with": ["the phases into which the crystal would decompose, in its place", "O₂ gas at 1000 K and 1 bar", "solid Al₂O₃ from the Materials Project", "solid Ca₃Al₂Si₃O₁₂ from the Materials Project", "solid Ca₂Al₂SiO₇ from the Materials Project"]}, "opposite_growth": {"chemical_potentials_from_elements_at_0_K_eV": {"Si": 0.0}, "in_equilibrium_with": ["the phases into which the crystal would decompose, in its place", "elemental Si"], "adds_to_formation_energy_eV": 7.62}, "unpaired_electrons": {"+2": 0, "+1": 1, "0": 2, "-1": 1, "-2": 2, "-3": 1, "-4": 0}, "capture_of_a_carrier": {"charge_before": -2, "captures": "electron", "zero_phonon_line_eV": 3.63, "relaxation_energy_eV": 1.22, "mean_phonon_energy_meV": 62, "huang_rhys_factor": 19.6, "classical_barrier_to_nonradiative_capture_eV": 1.2, "emission_peak_if_radiative_eV": 2.42, "emission_width_at_300_K_eV": 0.71}}, "structure": {"cell": {"a": 9.631, "b": 8.631, "c": 5.268, "beta": 105.91}, "sites": [["Ca", "4a", 0, 0.1866, 0], ["Al", "4a", 0.0081, 0.4107, 0.5208], ["Al", "4a", 0.2972, 0.402, 0.9695], ["Si", "4a", 0.2223, 0.0963, 0.5418], ["O", "4a", 0.1065, 0.4266, 0.8833], ["O", "4a", 0.1402, 0.2576, 0.4626], ["O", "4a", 0.1626, 0.0111, 0.7714], ["O", "4a", 0.3737, 0.4742, 0.7329], ["O", "4a", 0.3719, 0.2226, 0.0802], ["O", "4a", 0.3973, 0.0898, 0.634]], "relaxed_in": "r²SCAN", "starting_structure": "a calculated one from the Materials Project"}, "ground_state": {"method": "r²SCAN", "program": "our DFT code", "energy_above_hull_meV_per_atom": 56, "magnetic_order": "none"}, "notes_on_the_results": {"notes": ["Aligned by the mean electrostatic potential, HSE06's valence-band top lies 0.85 eV below r²SCAN's, and its conduction-band bottom 0.18 eV above r²SCAN's, whose gap is 5.62 eV with the supercell's settings. Unless it is said below, a deep level stays put while those edges move, so its depth changes by that edge's shift.", "At a charge of −4, one Ca atom nearby moves 1.2 Å towards the site, and then has 5 O at 2.08 to 2.52 Å. At a charge of −3, with one unpaired electron and 83% of the atoms' spin on one O, its 4 nearest O (at first 1.60 to 1.66 Å away) move about 0.25 Å outwards. At a charge of −2, with two unpaired electrons and 77% of the atoms' spin on two O, its 4 nearest O (at first 1.60 to 1.66 Å away) move by 0.1 to 0.3 Å outwards. At a charge of −1, with one unpaired electron and 64% of the atoms' spin on one O, one O atom nearby moves 1.5 Å, and then has 1 O at 1.36 Å. At a charge of 0, with two unpaired electrons and 51% of the atoms' spin on one O, one O atom nearby moves 1.6 Å, into the empty site, and then has 1 O at 1.33 Å.", "These energies put the crystal 56 meV per atom above its competing phases of other formulas, so it is taken as level with them, which narrows the chemical potentials' range or fixes them.", "At a charge of −2 the defect can capture an electron from the conduction-band bottom, which frees 3.63 eV. The atoms then move, by 1.7 amu^½ Å in mass-weighted distance, and give 1.22 eV to phonons, so the emission peaks at 2.42 eV. Of that relaxation, 0.44 eV is the correction for the cell's size, mostly for the ions' polarisation beyond it. The motion and its forces are only those within the cell. By the forces that set off that motion, the phonons' mean energy is 62 meV, and so the Huang–Rhys factor is 20. That makes the band 0.65 eV wide at half its height in the cold, and 0.71 eV at 300 K. The two states' parabolas cross 1.2 eV up, which is the classical barrier to capture without light. Any error in HSE06's gap passes into these energies. Stiff modes rule the phonons' mean energy, so the Huang–Rhys factor is a lower bound. The electron is taken from its band's edge, though by this method it first traps itself in this crystal, by 0.59 eV, which would lower the zero-phonon line by as much. In our tests in GaN, this method's emission peaks were 0.15 to 0.9 eV too low.", "With the Fermi level at the conduction-band bottom, Al on Si's site and a distant vacancy of Al together cost 2.1 eV less, so there this vacancy may turn into such a pair.", "O₂ is taken as no richer than at 1000 K and 1 bar, and all else is at 0 K. With the Fermi level less than 2.41 eV below the conduction-band bottom its energy is below zero, so it would form until it had pushed the Fermi level back. No growth is in equilibrium with so unstable a crystal. Its own atoms' chemical potentials are on average 0.06 eV higher than those that are used, and one element's may be many times that, which would shift the formation energies, but not the levels.", "The size correction reaches 4.5 eV, so the energy at a charge of −3 and −4 is less sure. The level (+2/+1) lies inside r²SCAN's own valence band, and would leave the gap if it moved with that edge to HSE06's. By this method, the last hole at a charge of +2 is bound hardly more deeply, if at all, than one that traps itself in the perfect crystal, which gains 1.09 eV with its self-interaction avoided. So it may belong or pass to the host, and that charge may not be stable. Its structure at a charge of +2 and +1 isn't described here, and may differ by bonds that are broken or made. Each charge's spin was chosen at a k-point that splits degenerate levels, and in PBEsol unless another came close there, so a higher one may be the true one. Only the nearest neighbours are listed, so longer bonds may be left out. HSE06 often makes so wide a gap too narrow, by a few tenths of an eV or, in the widest, by over 2 eV, so levels may lie further from one edge or both than is given, and one just inside the true gap may be missed. The edges' error also passes into the formation energies of charged states, and of those with a shallow or localised carrier.", "The remaining notes are on the crystal's structure and ground state.", "Another structure of this formula, one from the Materials Project in space group C2, lies 36 meV per atom below the crystal."], "on_the_method": {"known_error": "This sort of defect wasn't checked systematically, but donors' levels deeper than 0.1 eV were 0.4 eV from measured ones on average, and anion vacancies' 0.6 eV; formation energies were 0.5 eV off for Schottky and Frenkel pairs, nearly all in halides, and a like calculation of neutral oxygen vacancies was 0.8 eV off."}}, "run_times": {"this_property": ["Our DFT code, r²SCAN single point (20 atoms, 45 k-points): 17 s on 4 vCPUs (Intel Xeon).", "Our DFT code, HSE06 single point with band energies (20 atoms, 30 k-points, bands at 1 k-point): 30 s on 16 vCPUs (AMD EPYC).", "Our DFT code, r²SCAN single point with band energies (20 atoms, 90 k-points, bands at 4 k-points): 17 s on 4 vCPUs (Intel Xeon).", "Our DFT code, r²SCAN DFPT Γ-point phonons, permittivity and Born charges with their ground state (20 atoms, 45 k-points, further k-points of its own for the field's response): 30 s on 16 vCPUs (AMD EPYC).", "pydefect, finite-size charge corrections, 60 runs: 1 to 4 s each on 4 vCPUs, summing to 2.3 min.", "Its runs, timed or not, include those on the perfect crystal, and any on an element, but not those behind its hull of competing phases."]}}